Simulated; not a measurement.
{"formula": "ZrPtGa", "space_group": "P-62c", "property": "vacancy", "of": {"defect": "Zr vacancy", "charge": 0}, "method": {"name": "r²SCAN supercell, relaxed in a fixed cell", "program": "dft", "known_error": "In 25 pure metals the vacancy's energy was 0.3 eV from the measured one on average and up to 1.1 eV off; no alloy or metallic compound was checked, and of magnetic compounds only two oxides, whose O vacancies were 0.3 and 0.9 eV too high."}, "notes": ["It is in a supercell of 54 atoms that repeats every 10.1 Å.", "In the compound the chemical potential of Zr is at most its element's, and wherever it is lower, the vacancy costs less by as much.", "The values leave out spin–orbit coupling."], "structure": {"cell": {"a": 7.156, "c": 7.122}, "sites": [["Zr", "6h", 0.0219, 0.4087, 0.25], ["Pt", "2b", 0, 0, 0.25], ["Pt", "4f", "1/3", "2/3", 0.5316], ["Ga", "6g", 0.7332, 0, 0]], "relaxed_in": "r²SCAN", "starting_structure": "a calculated one from the Materials Project"}, "values": {"formation_energy_with_its_atom_put_in_its_element_eV": 3.7, "the_same_with_no_atom_moved_eV": 4.06, "element_as": "ω-Zr (space group P6/mmm, lower in r²SCAN than its usual form)", "change_of_net_moment_muB": 0.0}, "ground_state": {"method": "r²SCAN", "program": "dft", "energy_above_hull_meV_per_atom": 0, "magnetic_order": "none"}, "notes_on_the_results": {"notes": ["Relaxing moves the nearest atoms: 5 Pt by 0.07 Å outwards on average; 6 Ga by 0.10 Å inwards on average.", "A learned potential (PET-OMat) gave DFT its first guess, and found no other low minimum by pushing the atoms around this vacancy.", "The remaining notes are on the crystal's structure and ground state.", "Spin–orbit coupling takes the ground state's density of states at the Fermi level from 0.36 to 0.27 per eV per atom."]}, "run_times": {"this_property": ["The learned potential PET-OMat, relaxations of a supercell with a vacancy (53 atoms, 1 defect position): 23 s on 16 vCPUs (Intel Xeon).", "r²SCAN relaxation in a fixed cell, 2 runs (3×3×3 k-mesh): 74 s (53 atoms, 7 steps) and 93 s (54 atoms, 5 steps) on 16 vCPUs (AMD EPYC).", "r²SCAN single point, 5 runs: from 42 s (53 atoms, 3×3×3 k-mesh) to 3.5 min (53 atoms, 3×3×3 k-mesh, spin-polarised) on 16 vCPUs, summing to 13 min.", "r²SCAN single point (18 atoms, 81 k-points): 47 s on 4 vCPUs (Intel Xeon).", "Together these used 4.3 vCPU-hours.", "Its runs, timed or not, include those on the perfect crystal, but not any shared ones behind its element's energy."]}}